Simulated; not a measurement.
{"formula": "CoCu3Al4", "space_group": "P4/mmm", "property": "magnetic ground state among collinear orders", "method": {"name": "r²SCAN", "program": "dft", "known_error": "On metals of V to Ni other than oxides and halides in our tests, it told rightly whether a magnet has a net moment or is an antiferromagnet in 82 of 96, made strong magnets' net moments 14% too large on average, and gave moments to 13 of 22 that have no magnetic order. Its competing phases and elements may have used any of our builds. Put on one zero, their energies agreed within 0.13 meV per atom in nine of ten, but about one magnetic run in fifty ended in another state."}, "notes": ["The moments are spins alone, and a site's is that within a sphere whose radius is about 0.4 of its atom's shortest bond.", "r²SCAN puts the magnetic metals Cr, Fe and Co too low in energy beside many of their compounds, so one that has been made can seem unstable, most of all where that element is among its competing phases.", "Plain r²SCAN's moments in the antiferromagnetic metals that we tested were about right where the measured ones are large, but 1 to 2 μB too high where those are about 2 μB or less. Plain r²SCAN also gives moments, small or large, to many metals that have no magnetic order."], "caution": "Some of these results are doubtful; see the notes after them.", "structure": {"cell": {"a": 2.915, "c": 11.791}, "sites": [["Co", "1a", 0, 0, 0], ["Cu", "1b", 0, 0, 0.5], ["Cu", "2g", 0, 0, 0.2444], ["Al", "2h", 0.5, 0.5, 0.1145], ["Al", "2h", 0.5, 0.5, 0.3708]], "relaxed_in": "r²SCAN", "starting_structure": "a calculated one from the Alexandria database"}, "values": {"magnetic_order": "antiferromagnetic", "kind_of_order_is_decided_in_this_method": true, "net_moment_μB_per_formula_unit": 0.0, "site_moments_μB": {"Co": [0.88, -0.88]}, "list_of_orders": [{"order": "the ground state's order (spins opposed in none of the Co–Co pairs at 2.90 Å and all at 11.95 Å)", "energy_meV_per_magnetic_atom": -5.3}, {"order": "spins opposed in none of the Co–Co pairs at 2.90 Å and half at 11.95 Å", "energy_meV_per_magnetic_atom": -2.0}, {"order": "parallel spins", "energy_meV_per_magnetic_atom": 0}, {"order": "spins opposed in 1/4 of the Co–Co pairs at 2.90 Å and all at 11.95 Å", "energy_meV_per_magnetic_atom": 42}]}, "ground_state": {"method": "r²SCAN", "program": "dft", "energy_above_hull_meV_per_atom": 21}, "notes_on_the_results": {"notes": ["By their coarse meshes of k-points, the list's energies can be several meV off.", "Spins are parallel out to 11.66 Å, and opposed in all of the Co–Co pairs at 11.79 Å and in none at 12.02 Å. The spins form alternating (001) layers, 11.8 Å apart.", "This is the lowest state found from 11 collinear starts. The list's distances and energies, per Co, are from rougher runs with fewer k-points, on the structure relaxed from parallel spins. With the two compared states relaxed and with the full k-points, this state lies 6.1 meV per Co below parallel spins. The list leaves out further states, from +44 up."]}}